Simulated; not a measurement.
{"formula": "Sc2NbCo2", "space_group": "Immm", "property": "magnetocrystalline anisotropy and orbital moments", "method": {"name": "r²SCAN with spin–orbit coupling, in the projected form, by second variation, summed by tetrahedra", "program": "dft", "known_error": "On 20 ferromagnetic metals in our tests, given their measured structures and orders, it had the measured easy direction for 16 and the anisotropy constant within a factor of two for 10, but another order can reverse its sign. r²SCAN has no unique form for spins that can tilt. On 60 random magnets with small cells, in the DFT code but with smearing, older PAW data and coarser k-meshes, the spin–orbit part in its multicollinear form, which we trust less, differed from the projected form's by a median of 21%, and had the other sign for 6. In the projected form, second variation came within 10% of self-consistent runs for 56 of the 58 of those that had both."}, "notes": ["The anisotropy is for 0 K, and includes the dipolar energy. We haven't tested the orbital moments against measurements.", "The remaining notes are on the crystal's structure and ground state.", "r²SCAN puts the magnetic metals Cr, Fe and Co too low in energy beside many of their compounds, so one that has been made can seem unstable, most of all where that element is among its competing phases."], "caution": "The crystal's structure or ground state is in some doubt; see the notes after the results.", "values": {"anisotropy_constant_MJ_per_m3": 0.2, "anisotropy_energy_meV_per_magnetic_atom": 0.054, "easy_axis": "[1 0 0.07]", "hard_axis": "b", "direction_is_clear_of_the_k_point_error": true, "orbital_moments_μB": {"spins along [1 0 0.07]": {"Sc": -0.004, "Co": 0.032}, "spins along [−0.36 0 1]": {"Sc": -0.001, "Co": 0.022}}}, "structure": {"cell": {"a": 3.828, "b": 5.221, "c": 8.44}, "sites": [["Sc", "4i", 0, 0, 0.294], ["Nb", "2b", 0, 0.5, 0.5], ["Co", "4g", 0, 0.2852, 0]], "relaxed_in": "r²SCAN", "starting_structure": "a calculated one from the Alexandria database"}, "ground_state": {"method": "r²SCAN", "program": "dft", "energy_above_hull_meV_per_atom": 125, "magnetic_order": "antiferromagnetic", "kind_of_order_is_decided_in_this_method": false}, "notes_on_the_results": {"notes": ["In the calculated order, spins are parallel out to 2.98 Å, and opposed in all of the Co–Co pairs at 3.83 Å and in all at 4.44 Å. The real crystal's pattern can be another.", "Spin–orbit coupling is added to the collinear state by second variation. In r²SCAN the spin moments within atomic spheres are Sc ±0.05, Co ±0.62 μB.", "The easiest direction is [1 0 0.07]. Spins along [−0.36 0 1] cost 0.054 meV per magnetic atom more, and along b, the hardest, 0.058. The barrier between the first two is K = 0.205 MJ/m³, to within about 0.006 from the k-points and how they are summed. The order has less symmetry than the crystal, and this is for the domain whose spins are reversed by the shortest step along [1 1 −1] and kept by that along [111].", "In meV per magnetic atom, the energy along [−0.36 0 1] less that along [1 0 0.07] is made of +0.052 from spin–orbit coupling in second variation with smearing, +0.003 from removing the smearing and −0.001 from the dipolar fields between the atoms (without a sample's shape). Half the change in each element's spin–orbit energy is Sc −0.001, Nb +0.016, Co +0.035. That splits what two elements cause together equally between them, and would add up to the first part if second order were exact.", "Orbital moments are means over a site's atoms, projected on orthogonalised (Löwdin) atomic orbitals, in second variation, and positive where parallel to the atom's spin.", "The dipolar part is summed over the spin density of the run without spin–orbit coupling. It leaves out each atom's field on itself, taking an atom to be all the points that lie nearest to it.", "In its projected form, r²SCAN sees the spin density only along the direction that is being tested, so a tilt of the spins away from that direction has no exchange field.", "The finest k-mesh has 1,920 points. The directions' energies are summed on it by tetrahedra, which have no smearing but converge more slowly with the k-mesh. The density, the spin and orbital moments and the elements' shares have a Gaussian smearing of 0.1 eV. The PAW data and the cutoff, of 561 eV, are the defaults of the DFT code.", "The remaining notes are on the crystal's structure and ground state.", "The magnetic order is undecided, since the lowest states are too close to rank with confidence. DFT often gives a metal weak moments that the real one lacks, so this one's may not be real."]}, "run_times": {"this_property": ["r²SCAN single point (10 atoms, 240 k-points, spin-polarised): 63 s on 8 vCPUs (Intel Xeon).", "NumPy and SciPy, dipolar sum over the spin density: 7 s on 8 vCPUs (Intel Xeon).", "r²SCAN single point with force-theorem magnetic anisotropy, continued from the converged state (10 atoms, 240 k-points, 1,920-point k-mesh for the non-self-consistent bands, spin-polarised): 5.9 min on 8 vCPUs (Intel Xeon).", "Together these used 57 vCPU-minutes."]}}